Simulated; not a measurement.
{"formula": "Sc2ZrRh3Ge3", "space_group": "Amm2", "property": "Bader charges", "method": {"name": "r²SCAN, with Bader's analysis of the density", "program": "our DFT code", "known_error": "In our tests on over 100 crystals, our DFT code's and VASP's mean charges of an element differed by 0.01 e in the median, and by about 0.3 e at most, in perchlorates, where our DFT code's match a calculation with all the electrons."}, "notes": ["Sites are numbered by element in the order of the structure's list, and are given only where an element's atoms differ by 0.05 e or more.", "A Bader charge is not an oxidation state: in a salt it's usually smaller, and in an alloy it also counts how the atoms share the space.", "Our own script averages the atoms' charges, and gives any maximum of the density on a bond between two like atoms of a non-metal or metalloid to those atoms.", "Electrons between the atoms, as in an electride, count as an atom's unless the density has a maximum there."], "values": {"mean_charges_e": {"Sc": 1.6, "Zr": 1.65, "Rh": -0.89, "Ge": -0.73}, "charges_of_unlike_sites_e": {"Ge1": -0.14, "Ge2": -1.02}, "mean_basin_volumes_Å3": {"Sc": 10.7, "Zr": 13.9, "Rh": 19.5, "Ge": 18.2}}, "structure": {"cell": {"a": 3.879, "b": 11.503, "c": 6.65}, "sites": [["Sc", "4d", 0, 0.2116, 0], ["Zr", "2a", 0, 0, 0.3674], ["Rh", "2b", 0.5, 0, 0.0341], ["Rh", "4e", 0.5, 0.1209, 0.6649], ["Ge", "2a", 0, 0, 0.7925], ["Ge", "4e", 0.5, 0.1683, 0.2879]], "relaxed_in": "r²SCAN", "starting_structure": "a calculated one from the Open Quantum Materials Database"}, "ground_state": {"method": "r²SCAN", "program": "our DFT code", "energy_above_hull_meV_per_atom": 3, "magnetic_order": "none"}, "run_times": {"this_property": ["Our DFT code, r²SCAN single point with Bader charges (9 atoms, 648 k-points): 53 s on 4 vCPUs (AMD EPYC)."]}}